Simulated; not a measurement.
{"formula": "RbCa2IO6", "space_group": "Pnnm", "property": "refractive index and optical absorption", "method": {"name": "r²SCAN by independent particles, moved to HSE06's gap, without excitons, local fields, phonons or spin–orbit coupling", "program": "dft", "known_error": "In our tests on 54 crystals with direct gaps over 1.2 eV, it missed the refractive index measured below the gap by 3% on average, while Abbe numbers were about a quarter too high, and absorption near the edge was often only half the measured."}, "notes": ["If p, d or f levels of I form a band edge, spin–orbit coupling mixes them, which can brighten a weak or forbidden transition, though not one that parity forbids.", "The remaining notes are on the crystal's structure and ground state.", "The gap in r²SCAN is typically 20 to 30% too narrow, by our tests."], "structure": {"cell": {"a": 5.677, "b": 6.231, "c": 8.474}, "sites": [["Rb", "2a", 0, 0, 0], ["Ca", "4f", 0, 0.5, 0.2167], ["I", "2b", 0, 0, 0.5], ["O", "4g", 0.212, 0.3581, 0], ["O", "8h", 0.1254, 0.1836, 0.3417]], "relaxed_in": "r²SCAN", "starting_structure": "a guess, made by putting other elements into another crystal's structure, and relaxing or resizing it with learned potentials"}, "values": {"refractive_index_at_long_wavelengths": 1.76, "electronic_permittivity": 3.08, "refractive_index_at_589_nm": 1.78, "refractive_index_at_589_nm_by_polarisation": {"along a": 1.79, "along b": 1.78, "along c": 1.77}, "birefringence_at_long_wavelengths": 0.016, "birefringence_at_589_nm": 0.016, "abbe_number": 48, "onset_of_direct_absorption_at_1_per_μm_eV": 5.39, "onset_above_band_gap_eV": 0.7, "onset_of_direct_absorption_at_10_per_μm_eV": 5.92, "direct_absorption_at_589_nm_per_μm": 0, "efficiency_of_an_ideal_solar_cell_0.5_μm_thick_by_direct_absorption_percent": 0.0}, "ground_state": {"method": "r²SCAN", "program": "dft", "energy_above_hull_meV_per_atom": 0, "magnetic_order": "none"}, "notes_on_the_results": {"notes": ["Every transition is moved up by 1.15 eV, which makes the least direct gap 4.69 eV, as in HSE06. That is also its band gap.", "The transition across r²SCAN's least direct gap, at Γ, is forbidden or nearly so: its Kane energy 2|p|²/m is under 0.01 eV. The first transition at that point whose mean Kane energy is 1 eV or more lies 0.87 eV higher.", "Direct absorption that is under 1 per μm, but can still matter in a thick piece, begins at the least direct gap of 4.69 eV.", "The polarisations' onsets lie close together: their spread, from where one reaches 1 per μm to where all do, is 0.04 eV.", "Up to 12 eV, the mean ε₂, smoothed by 0.1 eV, has peaks of 2.0 at 6.4 eV and 7.3 at 10.9 eV.", "The onsets share the error of HSE06's gap. In our tests on crystals other than halides to which it gave 4 to 6 eV, HSE06 missed 14 measured band gaps by 0.4 eV on average, nearly always too narrow, and 28 edges of absorption by as much, either way."]}, "run_times": {"this_property": ["HSE06 single point with band energies (20 atoms, 24 k-points, bands at 5 k-points): 15 s on 16 vCPUs (AMD EPYC).", "r²SCAN single point with independent-particle optics (20 atoms, 72 k-points, 36-point k-mesh for the optics, 165 bands, k·p interpolation between the k-points): 2.0 min on 4 vCPUs (Intel Xeon).", "r²SCAN single point with independent-particle optics (20 atoms, 72 k-points, 1 k-point for the optics, 56 empty bands): 43 s on 4 vCPUs (Intel Xeon).", "Together these used 15 vCPU-minutes."]}}